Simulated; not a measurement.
{"formula": "FeMo6Se8", "space_group": "P1", "property": "band gap", "method": {"name": "HSE06, without phonons or spin–orbit coupling", "program": "dft", "known_error": "In our tests on 44 magnetic insulators of 3d metals, HSE06 missed the measured gap, mostly an edge of absorption, by 0.7 eV on average, and was usually too wide."}, "notes": ["Whether the gap is direct is judged in the zone of the magnetic cell, which is twice as large as the crystal's primitive cell and folds its bands.", "HSE06 can open a false gap in a magnetic chalcogenide, pnictide or intermetallic compound of V, Cr, Fe, Co or Ni that is really a metal, or make a real gap far too wide: in one of our tests three times the measured one.", "The remaining notes are on the crystal's structure and ground state.", "r²SCAN's large moments can open a gap in a chalcogenide or pnictide of Fe, Co or Ni that is really a metal, as FeSe is, though a real gap may also be over twice as wide.", "r²SCAN can choose the wrong magnetic order, or give one to a crystal that really has none.", "r²SCAN puts the magnetic metals Cr, Fe and Co too low in energy beside many of their compounds, so this crystal's energy above the hull may be too high."], "caution": "The crystal's structure or ground state is in some doubt; see the notes after the results.", "structure": {"cell": {"a": 6.803, "b": 6.827, "c": 6.912, "alpha": 92.22, "beta": 92.24, "gamma": 94.69}, "sites": [["Fe", "1a", 0, 0, 0], ["Mo", "1a", 0.1038, 0.0653, 0.3643], ["Mo", "1a", 0.2774, 0.7557, 0.4937], ["Mo", "1a", 0.3197, 0.0974, 0.7033], ["Mo", "1a", 0.4033, 0.9306, 0.1725], ["Mo", "1a", 0.4493, 0.2787, 0.3971], ["Mo", "1a", 0.6176, 0.9688, 0.5196], ["Se", "1a", 0.0775, 0.7125, 0.1673], ["Se", "1a", 0.142, 0.385, 0.5722], ["Se", "1a", 0.2626, 0.2576, 0.0616], ["Se", "1a", 0.4834, 0.7863, 0.8128], ["Se", "1a", 0.5843, 0.6473, 0.3105], ["Se", "1a", 0.6495, 0.2993, 0.7138], ["Se", "1a", 0.7441, 0.1383, 0.2049], ["Se", "1a", 0.9772, 0.8782, 0.6648]], "relaxed_in": "r²SCAN", "starting_structure": "a calculated one from the Alexandria database"}, "values": {"band_gap_eV": 0.4, "gap_type": "indirect", "least_direct_gap_eV": 0.5}, "ground_state": {"method": "r²SCAN", "program": "dft", "energy_above_hull_meV_per_atom": 23, "band_gap_eV": 0.1, "magnetic_order": "antiferromagnetic"}, "notes_on_the_results": {"notes": ["The remaining notes are on the crystal's structure and ground state.", "Learned potentials relaxed some other structures of this formula and put them higher, and DFT didn't calculate them, so one may still be lower."]}, "run_times": {"this_property": ["HSE06 single point with band energies, 4 runs (30 atoms, 12 k-points, spin-polarised): from 3.8 min (bands at 12 k-points) to 6.3 min (bands at 15 k-points) on 32 vCPUs (Intel Xeon), summing to 22 min.", "PBEsol+U single point, 7 runs (30 atoms, 6 k-points, spin-polarised): 17 to 41 s each on 4 vCPUs (AMD EPYC), summing to 3.1 min.", "PBEsol+U search for the lowest filling of the orbitals (30 atoms, 6 k-points, spin-polarised, light settings): 3.5 min on 4 vCPUs (AMD EPYC).", "Together these used 12 vCPU-hours."]}}